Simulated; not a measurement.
{"formula": "ZnSn2O5", "space_group": "Cmcm", "property": "electric field gradients and quadrupole couplings", "method": {"name": "r²SCAN", "program": "dft", "known_error": "In our tests on 74 crystals, 83 quadrupole couplings of various elements lay typically 10% from the measured ones, and within 25% four times in five, though small ones can be far off."}, "notes": ["The gradients are for atoms at rest. Vzz is the tensor's principal value of largest size. A coupling is the size of eQVzz/h, for the isotope's tabulated quadrupole moment Q (Stone, IAEA, INDC(NDS)-0833, 2021). A site's number counts its element's sites in the structure's order.", "Spin–orbit coupling is left out, which can move the gradients at and beside Sn. In our tests it moved some heavy elements' by next to nothing, and Bi's in Bi₂Se₃ by over half.", "The remaining notes are on the crystal's structure and ground state.", "The gap of an oxide of Zn, Cd, In or tetravalent Sn in r²SCAN is often half the real one."], "caution": "Some of these results are doubtful; see the notes after them.", "values": {"sites": {"Zn": {"Vzz_1e21_V_per_m2": 4.3, "asymmetry": 0.19, "Vzz_axis": "along a", "isotope": "67Zn", "quadrupole_coupling_size_MHz": 12.7, "highest_NQR_line_MHz": 3.78}, "Sn": {"Vzz_1e21_V_per_m2": -4.1, "asymmetry": 0.19}, "O1": {"Vzz_1e21_V_per_m2": 5.72, "asymmetry": 0.15, "isotope": "17O", "quadrupole_coupling_size_MHz": 3.54, "highest_NQR_line_MHz": 1.06}, "O2": {"Vzz_1e21_V_per_m2": -8.03, "asymmetry": 0.73, "isotope": "17O", "quadrupole_coupling_size_MHz": 4.97, "highest_NQR_line_MHz": 1.38}, "O3": {"Vzz_1e21_V_per_m2": -6.34, "asymmetry": 0.87, "isotope": "17O", "quadrupole_coupling_size_MHz": 3.92, "highest_NQR_line_MHz": 1.06}}}, "structure": {"cell": {"a": 3.937, "b": 10.326, "c": 10.28}, "sites": [["Zn", "4c", 0, 0.1823, 0.25], ["Sn", "8f", 0, 0.1368, 0.567], ["O", "4c", 0, 0.7752, 0.25], ["O", "8f", 0, 0.0513, 0.1135], ["O", "8f", 0, 0.3076, 0.06]], "relaxed_in": "r²SCAN", "starting_structure": "a calculated one from the Alexandria database"}, "ground_state": {"method": "r²SCAN", "program": "dft", "energy_above_hull_meV_per_atom": 85, "magnetic_order": "none"}, "notes_on_the_results": {"notes": ["Where the asymmetry is near 1, Vzz's sign and axis say little."]}, "run_times": {"this_property": ["r²SCAN single point with electric field gradients (16 atoms, 180 k-points): 13 s on 4 vCPUs (AMD EPYC)."]}}